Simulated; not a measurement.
{"formula": "Ca2MgN", "space_group": "R-3m", "property": "optical response and colour of a metal", "method": {"name": "r²SCAN", "program": "dft", "known_error": "In our tests on 21 metals, its reflectance near 633 nm missed the measured one by 4 percentage points in the median, but by 19 to 28 in copper, TiN and AuAl₂, and in an earlier test by 38 in VN."}, "notes": ["The spectrum is that of independent particles, without local fields or spin–orbit coupling. The free electrons' damping isn't calculated, but taken as 0.1 eV. The transitions between bands are smeared by 0.1 eV, and their lifetimes, which would smooth peaks and dips, are left out.", "The lowest plasmon is taken as the first energy at which ε₁ rises through zero with an ε₂ under 2, or under 5 if that zero is sharp. The strongest peak of energy loss can lie far higher."], "values": {"unscreened_plasma_energy_of_free_electrons_eV": 4.68, "least_unscreened_plasma_energy_over_polarisations_eV": 0.85, "polarisation_of_plasmon_and_onset": "across c", "lowest_plasmon_eV": 4.84, "interband_onset_eV": null, "width_of_clear_window_above_plasmon_eV": 0.0, "reflectance_percent": {"450 nm": 39, "550 nm": 51, "633 nm": 63, "650 nm": 66}, "permittivity_at_633_nm": {"ε1": 4.2, "ε2": 7.9}, "dip_in_reflectance": {"wavelength_nm": 400, "reflectance_percent": 33}, "interband_ε2": {"0.5 eV": 2.6, "0.75 eV": 0.85, "1 eV": 1.1, "1.25 eV": 1.1, "1.5 eV": 1.9, "2 eV": 8.4, "3 eV": 5.9, "5 eV": 2.1}, "colour_CIELAB": {"L*": 77, "a*": 7, "b*": 15, "C*": 16}, "sunlight_absorbed_by_an_opaque_piece_percent": 38, "daylight_through_a_10_nm_film_percent": 59, "width_of_hyperbolic_range_eV": 1.66, "absorption_of_a_small_sphere_in_water_um2_per_um3": {"400 to 700 nm": 46, "700 to 1350 nm": 4.0}, "mean_interband_ε2_from_800_to_2500_nm": 1.3}, "structure": {"cell": {"a": 3.526, "c": 26.72}, "sites": [["Ca", "6c", 0, 0, 0.2137], ["Mg", "3a", 0, 0, 0], ["N", "3b", 0, 0, 0.5]], "relaxed_in": "r²SCAN", "starting_structure": "a calculated one from the Alexandria database"}, "ground_state": {"method": "r²SCAN", "program": "dft", "energy_above_hull_meV_per_atom": 59, "magnetic_order": "none"}, "notes_on_the_results": {"notes": ["A reflectance is a flat surface's at normal incidence, and the colour is that of its mirror reflection in daylight. They and ε are means over polarisations. The film is free-standing, and the sunlight is AM1.5G. The sphere is far smaller than the wavelength, and a value for a range is a mean over photon energy. The dip is the lowest clear local minimum from 390 to 750 nm, and its place is only rough.", "The crystal is so anisotropic that the film is calculated from the whole tensor of ε, and not from its mean. The film's value is the daylight that passes through flat grains which are much wider than the wavelength, averaged over all their orientations, for unpolarised light that falls face on. A single crystal 10 nm thick would pass 48 to 75%, depending on its orientation. A film whose grains are far smaller than its thickness would pass 52%, by Bruggeman's effective medium. We haven't tested either model of the grains against a measured film, and grains of a size between them can give a value outside both.", "The free electrons' plasma energy is 4.68 eV (5.7 across c and 0.8 along c). The plasmon is given for light polarised across c, where the crystal conducts best. That polarisation's ε₁ first rises through zero at 2.99 eV, but with an ε₂ of 2.5 that is too damped to count as a plasmon. With such a loss a zero counts only if its width is under a fifth of its energy, and this one's width is 0.74 eV. The lowest zero that is sharp, or has little loss, is the plasmon at 4.84 eV. By axis, the lowest plasmons are: 4.84 eV (a zero at 2.99 eV is too damped) across c and 6.18 eV (a zero at 0.23 eV is too damped) along c.", "Up to 8 eV, the mean ε₂ of the transitions between bands has local peaks of 9.7 at 2.8 eV and 2.2 at 6.9 eV. For light polarised across c, the ε₂ of the transitions between bands is already over 1 at 0.3 eV, the lowest energy that is looked at, so no onset is given. It is over 1 at the plasmon, so no clear window, in which it would stay under 1, opens there.", "At 633 nm, by axis, ε is −4.0 + 2.0i across c and 21 + 20i along c. Depending on the polarisation, it reflects 70% across c and 50% along c, a contrast of 20 points.", "Between 0.5 and 5 eV, a small sphere of it in water absorbs with its most prominent peak at 4.03 eV, where its cross-section for each volume is 103 μm² per μm³ and ε is −3.2 + 2.7i for the polarisation that absorbs most. The sphere's plasmon needs ε₁ near −3.5 and a small ε₂.", "From 0.3 eV, the lowest energy that is looked at, to 1.96 eV the crystal is hyperbolic: ε₁ is negative for one polarisation and positive for another, and in both larger in size than ε₂. The loss matters least at 0.85 eV, where ε is −43 + 6.4i across c and 12 + 0.32i along c. Its upper end is set by the positive ε₁, and just beyond it ε is 20 + 20i along c."]}, "run_times": {"this_property": ["r²SCAN single point with independent-particle optics (4 atoms, 722 k-points, 361-point k-mesh for the optics, 56 bands, k·p interpolation between the k-points): 24 s on 4 vCPUs (AMD EPYC)."]}}